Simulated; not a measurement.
{"formula": "ZnTe", "space_group": "F-43m", "property": "point defect", "of": {"defect": "interstitial Zn"}, "method": {"name": "r²SCAN+rVV10 supercell at one k-point, searched from several starting structures in PBEsol, corrected for its size, and set against HSE06's band edges", "program": "VASP 6.6.1, with our DFT code for the band edges and the permittivity, and pydefect 0.10.1 for the correction", "known_error": "This sort of defect wasn't checked systematically, but donors' levels deeper than 0.1 eV were 0.4 eV from measured ones on average, and anion vacancies' 0.6 eV; formation energies were 0.5 eV off for Schottky and Frenkel pairs, nearly all in halides, and a like calculation of neutral oxygen vacancies was 0.8 eV off."}, "notes": ["Charges from +2 to −2 were calculated, in a supercell of 54 atoms whose images lie 12.9 Å apart. There, at one mean-value k-point, away from Γ, VASP relaxed 13 defect structures with PBEsol, and then, with r²SCAN+rVV10, the best at each charge that the defect held. A relaxation stops, often at its first step in the second functional, once it is predicted to gain under 4 meV more in the first or 8 meV in the second, and that gain is counted. One that runs out of steps may have up to 50 meV left. The size correction (after Kumagai and Oba) uses a static permittivity of 10.3.", "Each charge's spin was chosen in PBEsol, at a k-point that splits degenerate levels, so a higher one may be the true one. Only the nearest neighbours are listed, so longer bonds may be left out.", "The remaining notes are on the crystal's structure and ground state.", "The gap in r²SCAN+rVV10 is typically 20 to 30% too narrow, by our tests.", "With spin–orbit coupling a gap in r²SCAN+rVV10 is usually too narrow, so it needn't be nearer the real one than the gap without."], "caution": "Some of these results are doubtful; see the notes after them.", "values": {"host_band_gap_eV": 2.32, "stable_charges": [2, 1, 0], "transition_levels": [{"charges": "+2/+1", "above_valence_band_eV": 0.94, "below_conduction_band_eV": 1.38}, {"charges": "+1/0", "above_valence_band_eV": 1.19, "below_conduction_band_eV": 1.13}], "formation_energy_with_fermi_level_at_valence_band_top_eV": {"+2": 0.23, "+1": 1.17, "0": 2.36, "-1": 5.08}, "formation_energy_with_fermi_level_in_mid_gap_eV": 2.33, "growth_for_these_energies": {"favours_the_defect": "most", "chemical_potentials_from_elements_at_0_K_eV": {"Zn": 0.0}, "in_equilibrium_with": ["elemental Zn"]}, "opposite_growth": {"chemical_potentials_from_elements_at_0_K_eV": {"Zn": -1.07}, "in_equilibrium_with": ["elemental Te"], "adds_to_formation_energy_eV": 1.07}, "unpaired_electrons": {"+2": 0, "+1": 1, "0": 0}, "capture_of_a_carrier": {"charge_before": 0, "captures": "hole", "zero_phonon_line_eV": 1.19, "relaxation_energy_eV": 0.18, "mean_phonon_energy_meV": 19, "huang_rhys_factor": 9.4, "classical_barrier_to_nonradiative_capture_eV": 1.43, "emission_peak_if_radiative_eV": 1.01, "emission_width_at_300_K_eV": 0.23}}, "structure": {"cell": {"a": 6.082}, "sites": [["Zn", "4a", 0, 0, 0], ["Te", "4c", 0.25, 0.25, 0.25]], "relaxed_in": "r²SCAN+rVV10", "starting_structure": "a calculated one from the Materials Project"}, "ground_state": {"method": "r²SCAN+rVV10", "program": "our DFT code", "energy_above_hull_meV_per_atom": 0, "magnetic_order": "none"}, "notes_on_the_results": {"notes": ["Aligned by the mean electrostatic potential, HSE06's valence-band top lies 0.26 eV below r²SCAN+rVV10's, and its conduction-band bottom 0.22 eV above r²SCAN+rVV10's, whose gap is 1.84 eV with the supercell's settings. These values leave out spin–orbit coupling, which narrows the ground state's gap by 0.28 eV. Unless it is said below, a deep level stays put while those edges move, so its depth changes by that edge's shift.", "No negative state was found to be stable in the gap (though the crossing (0/−1) lies only 0.40 eV inside the conduction band).", "At a charge of +2, it has 4 Te at 2.66 to 2.69 Å and 6 Zn at 3.12 to 3.16 Å. At a charge of +1, with one unpaired electron and 45% of the atoms' spin on one Zn, it has 4 Zn at 2.71 Å and 6 Te at 3.03 to 3.13 Å. At a charge of 0, it has 4 Zn at 2.59 to 2.68 Å and 5 Te at 3.04 to 3.13 Å.", "At a charge of 0 the defect can capture a hole from the valence-band top, which frees 1.19 eV. The atoms then move, by 2.3 amu^½ Å in mass-weighted distance, and give 0.18 eV to phonons, so the emission peaks at 1.01 eV. Of that relaxation, 0.06 eV is the correction for the cell's size, mostly for the ions' polarisation beyond it. The motion and its forces are only those within the cell. By the forces that set off that motion, the phonons' mean energy is 19 meV, and so the Huang–Rhys factor is 9.4. That makes the band 0.14 eV wide at half its height in the cold, and 0.23 eV at 300 K. The two states' parabolas cross 1.4 eV up, which is the classical barrier to capture without light. Any error in HSE06's gap passes into these energies. Stiff modes rule the phonons' mean energy, so the Huang–Rhys factor is a lower bound. In our tests in GaN, this method's emission peaks were 0.15 to 0.9 eV too low.", "These numbers aren't settled, and are only for information. With the Fermi level at the valence-band top, the formation energy came out at 8.59 eV at a charge of −2.", "The remaining notes are on the crystal's structure and ground state.", "The crystal's relaxation began in space group P3_1 with 6 atoms in the primitive cell, and ended within 0.03 Å of the higher symmetry of space group F-43m."]}, "run_times": {"this_property": ["Our DFT code, r²SCAN single point, 2 runs (2 atoms): 4 s (6×6×6 k-mesh) and 6 s (9×9×9 k-mesh) on 4 vCPUs.", "Our DFT code, r²SCAN single point with band energies, 3 runs (2 atoms): from 5 s (7×7×7 k-mesh, bands at 4 k-points) to 7 s (6×6×6 k-mesh, bands at 45 k-points) on 4 vCPUs (AMD EPYC), summing to 18 s.", "Our DFT code, HSE06 single point with band energies (2 atoms, 6×6×6 k-mesh, bands at 3 k-points): 13 s on 16 vCPUs (AMD EPYC).", "Our DFT code, r²SCAN DFPT Γ-point phonons, permittivity and Born charges with their ground state (2 atoms, 7×7×7 k-mesh, further k-points of its own for the field's response): 16 s on 4 vCPUs (AMD EPYC).", "pydefect, finite-size charge corrections, 16 runs: 2 to 3 s each on 4 vCPUs (Intel Xeon), summing to 35 s.", "Its runs, timed or not, include those on the perfect crystal, and any on an element, but not those behind its hull of competing phases."]}}